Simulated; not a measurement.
{"formula": "RaSr3Co4O12", "space_group": "P1", "property": "relaxed structure and formation energy", "method": {"name": "r²SCAN+U (U = 2.3 eV on Co)", "program": "dft", "known_error": "On oxides and halides with a U in our tests, it missed measured formation enthalpies by 0.03 eV per atom and volumes by 1% on average."}, "notes": ["DFT took every step of the relaxation. No distortion of lower symmetry was looked for, except any that an order of spins or orbitals brings, so the crystal may be unstable against one.", "The values with spin–orbit coupling rest on a further run, with no atom moved and the spins started along c. All the others leave it out.", "The hull is built from a list of measured and predicted phases of these elements, in the same method. Most of those were relaxed by a learned potential and then loosely by DFT, which in a few left the potential's cell as it was.", "The energies of the metals with a U, and of O₂, F₂ and Cl₂, each have a shift that is fitted to measured formation enthalpies.", "A label such as Sr1 counts that element's sites, in the structure's order.", "The formation energy is relative to bcc Ra, fcc Sr (ferromagnetic in r²SCAN, unlike the real metal; the moments lower that metal by about 8 meV per Sr atom), Co's fitted energy and O₂'s fitted energy.", "Nearly all the compounds of Ra from which the hull is built are copies of like elements' compounds, so a missing competing phase is likelier than usual.", "Radium has no stable isotope, so this crystal is radioactive.", "Its gap is called direct or indirect in the zone of the magnetic cell, which is twice as large as the crystal's primitive cell and folds its bands.", "In our tests on oxides, the gap in r²SCAN with a U missed measured ones by 0.5 eV on average, and was about as often too wide as too narrow.", "r²SCAN+U can choose the wrong magnetic order, or give one to a crystal that really has none.", "With a U, an order of the d orbitals can distort a crystal far more than it really does."], "caution": "Some of these results are doubtful; see the notes after them.", "structure": {"cell": {"a": 4.852, "b": 5.535, "c": 9.487, "alpha": 90.03, "beta": 92.03, "gamma": 90}, "sites": [["Ra", "1a", 0, 0, 0], ["Sr", "1a", 0.013, 0.5003, 0.5023], ["Sr", "1a", 0.4889, 0.499, 0.17], ["Sr", "1a", 0.5257, 0.9998, 0.6663], ["Co", "1a", 0.1956, 0.5, 0.8271], ["Co", "1a", 0.3487, 0.0001, 0.343], ["Co", "1a", 0.6953, 0.5, 0.8272], ["Co", "1a", 0.8491, 0.0005, 0.3424], ["O", "1a", 0.0878, 0.2279, 0.2698], ["O", "1a", 0.0989, 0.7725, 0.2703], ["O", "1a", 0.1214, 0.0008, 0.4931], ["O", "1a", 0.4214, 0.5001, 0.678], ["O", "1a", 0.4572, 0.2777, 0.9047], ["O", "1a", 0.457, 0.7223, 0.9049], ["O", "1a", 0.5762, 0.0003, 0.1916], ["O", "1a", 0.6072, 0.2247, 0.4159], ["O", "1a", 0.6168, 0.7764, 0.4163], ["O", "1a", 0.9303, 0.7204, 0.7484], ["O", "1a", 0.9305, 0.2796, 0.7482], ["O", "1a", 0.9669, 0.5001, 0.9782]], "relaxed_in": "r²SCAN+U (U = 2.3 eV on Co)", "before_relaxation": {"source": "a guess, made by putting other elements into another crystal's structure, with its cell estimated from like compounds, by learned potentials and a fit to DFT's volumes", "space_group": "Pm", "cell": {"a": 4.776, "b": 5.505, "c": 9.386, "beta": 90.55}, "sites": [["Ra", "1a", 0, 0, 0], ["Sr", "1a", 0.4894, 0, 0.3324], ["Sr", "1b", 0.4909, 0.5, 0.8278], ["Sr", "1b", 0.995, 0.5, 0.4978], ["Co", "1a", 0.1532, 0, 0.6601], ["Co", "1a", 0.666, 0, 0.6595], ["Co", "1b", 0.3169, 0.5, 0.1703], ["Co", "1b", 0.8284, 0.5, 0.1695], ["O", "1a", 0.4167, 0, 0.8111], ["O", "1a", 0.9017, 0, 0.5055], ["O", "1b", 0.0771, 0.5, 0.0151], ["O", "1b", 0.578, 0.5, 0.3203], ["O", "2c", 0.0755, 0.273, 0.2508], ["O", "2c", 0.4035, 0.2254, 0.5845], ["O", "2c", 0.5712, 0.2765, 0.0924], ["O", "2c", 0.9101, 0.2325, 0.7362]]}}, "values": {"formation_energy_eV_per_atom": -1.917, "energy_above_hull_meV_per_atom": 17, "band_gap_eV": 1.61, "gap_is_direct": false, "least_direct_gap_eV": 1.62, "density_g_per_cm3": 5.98, "volume_Å3_per_atom": 12.73, "magnetic_order": "antiferromagnetic", "kind_of_order_is_decided_in_this_method": false, "net_moment_μB_per_formula_unit": 0.0, "formation_energy_with_spin_orbit_eV_per_atom": -1.918, "band_gap_with_spin_orbit_eV": 1.55, "dimensions_of_bonding": 3, "is_polar": true, "nearest_neighbours_Å": {"Co–O": 1.82, "Sr–O": 2.51, "Ra–O": 2.78}, "neighbours": {"Ra": "12 O at 2.78 to 3.28 Å [RaO₁₂ anticuboctahedron]", "Sr1 and Sr3": "9 O at 2.51 to 2.82 Å [3 more O at 3.37 to 3.43 Å]", "Sr2": "12 O at 2.63 to 3.43 Å and 4 Co at 3.30 to 3.50 Å [SrO₁₂ anticuboctahedron]", "Co1, Co2, Co3 and Co4": "6 O at 1.82 to 1.91 Å [CoO₆ octahedron, angles 80 to 100°]", "O1 and O2": "2 Co at 1.86 to 1.90 Å (80° apart), 3 Sr (2 at 2.63 to 2.71 and 1 at 3.38 to 3.43 Å) and 1 Ra at 2.87 to 2.88 Å", "O3": "2 Co at 1.83 and 1.91 Å (81° apart) and 3 Sr (1 at 2.51 and 2 at 2.82 Å)", "O4, O8 and O9": "2 Co at 1.82 to 1.91 Å (81° apart) and 3 Sr at 2.54 to 2.84 Å", "O5 and O6": "2 Co at 1.86 to 1.90 Å (80° apart), 2 Sr at 2.76 to 2.80 Å and 2 Ra at 2.87 to 3.15 Å", "O7": "2 Co at 1.84 and 1.91 Å (80° apart), 2 Ra at 2.79 and 3.28 Å and 2 Sr at 2.80 and 2.81 Å", "O10 and O11": "2 Co at 1.85 to 1.91 Å (81° apart), 2 Sr at 2.60 to 2.68 Å and 1 Ra at 2.85 to 2.86 Å", "O12": "2 Co at 1.84 and 1.91 Å (81° apart), 2 Ra at 2.78 Å and 2 Sr at 3.00 and 3.07 Å"}, "shortest_distances_of_other_pairs_Å": {"Co–Co": 2.42, "Sr–Co": 3.16, "Ra–Co": 3.36, "Ra–Sr": 3.85, "Sr–Sr": 3.97}, "lowest_mixture_of_other_formulas": [{"formula": "Sr6Co5O15", "space_group": "R3", "share_of_atoms": 0.354, "formation_energy_eV_per_atom": -2.112, "structure_is_from": "the Materials Project"}, {"formula": "SrCo3O6", "space_group": "C2", "share_of_atoms": 0.273, "formation_energy_eV_per_atom": -1.619, "structure_is_by_analogy": true}, {"formula": "RaCoO3", "space_group": "P6_3/mmc", "share_of_atoms": 0.25, "formation_energy_eV_per_atom": -1.898, "structure_is_by_analogy": true}, {"formula": "SrO2", "space_group": "C2/c", "share_of_atoms": 0.123, "formation_energy_eV_per_atom": -2.196, "structure_is_from": "OQMD"}], "energy_above_that_mixture_meV_per_atom": 17}, "notes_on_the_results": {"notes": ["The crystal's structure is within 0.1 Å of space group Pm.", "The crystal's relaxation began in space group Pm with 20 atoms in the primitive cell, and didn't keep that symmetry.", "Through its 12 O, Ra shares faces with 2 Ra, 5 Sr and 6 Co, an edge with 1 Sr, and corners with 2 Ra, 4 Sr and 6 Co. Through its 9 O, Sr1 shares faces with 1 Sr and 3 Co, edges with 5 Sr and 3 Co, and corners with 4 Ra, 2 Sr and 3 Co. Through its 12 O, Sr2 shares faces with 4 Ra, 3 Sr and 6 Co, an edge with 1 Sr, and corners with 6 Sr and 6 Co. Through its 9 O, Sr3 shares faces with 1 Ra and 3 Co, edges with 1 Ra, 4 Sr and 3 Co, and corners with 6 Sr and 3 Co. Through its 6 O, each Co shares faces with 1 to 2 Ra, 2 to 4 Sr and 2 Co, edges with 1 to 2 Sr, and corners with 1 to 2 Ra and 2 to 4 Sr.", "The SrO₂ in the mixture lies 9 meV per atom below a measured form, which is in space group I4/mmm (COD 1010114).", "Another structure of this formula, one built by analogy with a form of BaSr₃Co₄O₁₂, in space group Pmm2, lies 13 meV per atom above the crystal.", "The magnetic order is undecided, since the lowest states are too close to rank with confidence.", "Occupations of the d shells' natural orbitals, out of 1 for each spin, with U = 2.3 eV on Co: Co4, majority 1.00 × 2, 0.99, 0.54 × 2 and minority 1.00, 0.99, 0.48, 0.38, 0.22; Co2, majority 1.00 × 2, 0.99, 0.54, 0.53 and minority 1.00, 0.99, 0.48, 0.38, 0.22; Co3, majority 1.00 × 2, 0.99, 0.55, 0.53 and minority 1.00, 0.99, 0.50, 0.37, 0.21; Co1, majority 1.00 × 2, 0.99, 0.54, 0.53 and minority 1.00, 0.99, 0.45, 0.40, 0.25.", "The electrons with a U may settle in several states, and this is the lowest that a search found in this cell. The orbitals with a U have less symmetry than the starting structure, and the atoms were free to follow."]}, "run_times": {"relaxation_and_ground_state": ["r²SCAN+U single point, 12 runs (20 atoms): from 63 s (24 k-points, light settings) to 17 min (40 k-points, spin-polarised) on 4 vCPUs (Intel Xeon), summing to 89 min.", "r²SCAN+U single point, 48 runs (spin-polarised): from 27 s (40 atoms, 12 k-points, light settings) to 18 min (40 atoms, 36 k-points, light settings) on 16 vCPUs, summing to 3.8 h.", "r²SCAN+U single point, 2 runs (40 atoms, 80 k-points, spin-polarised): 12 to 14 min each on 32 vCPUs (Intel Xeon).", "r²SCAN+U search for the lowest filling of the orbitals, 3 runs (20 atoms, 12 k-points, spin-polarised, light settings): 8.5 to 23 min each on 4 vCPUs (Intel Xeon), summing to 52 min.", "r²SCAN+U search for the lowest filling of the orbitals (40 atoms, 8 k-points, spin-polarised, light settings): 5.3 min on 16 vCPUs (Intel Xeon).", "r²SCAN+U relaxation, 6 runs (20 atoms, spin-polarised): from 7.3 min (144 k-points, 2 steps) to 33 min (40 k-points, 17 steps) on 16 vCPUs, summing to 97 min.", "r²SCAN+U relaxation, 6 runs (spin-polarised): from 8.5 min (20 atoms, 144 k-points, 2 steps) to 1.9 h (20 atoms, 128 k-points, 26 steps) on 32 vCPUs (Intel Xeon), summing to 3.9 h.", "r²SCAN+U relaxation, with its SCF unconverged, 7 runs (spin-polarised): from 2.5 min (20 atoms, 36 k-points) to 15 min (20 atoms, 144 k-points) on 16 vCPUs (Intel Xeon), summing to 61 min.", "r²SCAN+U single point, with its SCF unconverged, 2 runs (40 atoms, 80 k-points, spin-polarised): 10 to 16 min each on 16 vCPUs (Intel Xeon).", "r²SCAN+U single point with band energies, 3 runs (40 atoms, spin-polarised): from 1.9 min (16 k-points, bands at 12 k-points) to 9.6 min (80 k-points, bands at 15 k-points) on 16 vCPUs (Intel Xeon), summing to 21 min.", "r²SCAN+U+SOC single point with band energies (40 atoms, 16 k-points, bands at 12 k-points): 15 min on 16 vCPUs (Intel Xeon).", "Together these used 268 vCPU-hours."]}}